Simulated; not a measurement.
{"formula": "W3B2", "space_group": "P4/mbm", "property": "Bader charges", "method": {"name": "r²SCAN, with Bader's analysis of the density", "program": "our DFT code", "known_error": "In our tests on over 100 crystals, our DFT code's and VASP's mean charges of an element differed by 0.01 e in the median, and by about 0.3 e at most, in perchlorates, where our DFT code's match a calculation with all the electrons."}, "notes": ["Sites are numbered by element in the order of the structure's list, and are given only where an element's atoms differ by 0.05 e or more.", "A Bader charge is not an oxidation state: in a salt it's usually smaller, and in an alloy it also counts how the atoms share the space.", "Our own script averages the atoms' charges, and gives any maximum of the density on a bond between two like atoms of a non-metal or metalloid to those atoms.", "Electrons between the atoms, as in an electride, count as an atom's unless the density has a maximum there.", "The values leave out spin–orbit coupling."], "structure": {"cell": {"a": 6.029, "c": 3.158}, "sites": [["W", "2a", 0, 0, 0], ["W", "4h", 0.1688, 0.6688, 0.5], ["B", "4g", 0.3828, 0.8828, 0]], "relaxed_in": "r²SCAN", "starting_structure": "a calculated one, made by putting other elements into a structure from the Materials Project or the Crystallography Open Database and relaxing it with the learned potential PET-OMat"}, "values": {"mean_charges_e": {"W": 0.67, "B": -1.0}, "charges_of_unlike_sites_e": {"W1": 0.4, "W2": 0.8}, "mean_basin_volumes_Å3": {"W": 13.2, "B": 8.9}}, "ground_state": {"method": "r²SCAN", "program": "our DFT code", "energy_above_hull_meV_per_atom": 34, "magnetic_order": "none"}, "run_times": {"this_property": ["Our DFT code, r²SCAN single point with Bader charges (10 atoms, 704 k-points): 31 s on 4 vCPUs (AMD EPYC)."]}}